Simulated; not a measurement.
{"material": "HfS₂ on BiTeI", "family": "stacked monolayers of unlike semiconductors", "design": {"first": "BiTeI", "second": "HfS2"}, "what": "The band offsets of one monolayer on another. The barrier for an electron is the second sheet's conduction edge less the first's, and for a hole the first's valence edge less the second's. Where a sheet's two faces are of different elements, the one named last faces the other sheet. A polar sheet's free structure may be given either way up. No sheet's stability was tested. Structures are Cartesian, in Å.", "method": "The programs are VASP 6.6.1 (our patched build r9) and our DFT code, both without spin polarisation. Each free sheet is relaxed in r²SCAN+rVV10 in VASP, within its structure type, after a rough relaxation in PBEsol. Its band edges against the vacuum are from HSE06 in VASP, plus a shift by spin–orbit coupling. Its r²SCAN edges, which are given for comparison, are also VASP's, without the coupling. For BiTeI, the spin–orbit shift is the difference between HSE06's bands with and without the coupling, in our DFT code. That sheet's bands are then interpolated onto a finer k-mesh, with the help of r²SCAN's bands with the coupling, also from our DFT code. The rise in the vacuum level across BiTeI is from HSE06 in VASP, plus what the coupling adds to it in our DFT code's HSE06. For HfS₂, the spin–orbit shift is from r²SCAN in VASP. A slightly strained common cell gives the spacing, the binding and the dipole that joining makes, which is added to the offsets. The stack is relaxed in r²SCAN+rVV10 in VASP, with no dipole correction. Its binding and dipole are from single points in r²SCAN+rVV10 in our DFT code, with a dipole correction and without spin–orbit coupling. The common cell stands for a twisted or incommensurate stack, on which the spacing and binding depend. The sheets' mixing of states and screening of each other are left out, as are excitons, and an alloy is one ordered cell. The check against measurements used only VASP, with spin–orbit shifts from r²SCAN, so the steps in our DFT code are untested against measurement.", "check_against_measurements": {"summary": "No barrier for electrons was scored against a measurement in this family. Five between dichalcogenides of Mo, W or Pt were missed by 0.07 eV on average (Baranowski 2017, Li 2021, Catanzaro 2023, Zhao 2024, Zhang 2025). The one that was found for another sheet, from MoS₂ into BN, is converted from two measurements for holes that disagree (Xing 2020, Huberich 2026), and the calculation is 1.3 eV under their mean. The barrier for holes failed its check, mostly through doubtful measurements that it missed by up to 2.8 eV, as from WSe₂ into SnS₂ (Zribi 2019). It was 0.4 to 0.5 eV too small into BN from three dichalcogenides (Ulstrup 2019, Sushko 2020, Magorrian 2022), and 0.4 too large from MoSe₂ into PbI₂ (Xiao 2020). From WS₂ into GaS it is 0.97 eV, against 0.58 for stoichiometric GaS and 0.92 for a sulphur-poor film (Lu 2021). The least change below is a guess from those misses. No binding energy was checked.", "properties": {"barrier for electrons": {"bar": "unchecked", "least_change_taken_as_resolved": "0.6 eV"}}, "failed": {"barrier for holes": "an error in a change of 1.12 eV, against a bar of 0.35 and 1.07 for predicting no change, mostly through three doubtful measurements among nine"}}, "caution": "Some of these results are doubtful; see the notes after them.", "first": {"name": "BiTeI", "formula": "BiTeI", "structure_type": "octahedra, like CdI₂", "edges_against_the_facing_vacuum_eV": {"r2SCAN": {"valence": -6.195, "conduction": -4.311}, "HSE06": {"valence": -6.44, "conduction": -4.316}, "HSE06_with_spin_orbit_shift": {"valence": -6.296, "conduction": -5.323}}, "edges_in_this_cell's_zone": ["0.24 Å⁻¹ from Γ", "0.07 Å⁻¹ from Γ"], "gap_eV": 0.974, "least_direct_gap_eV": 1.144, "vacuum_rise_from_far_to_facing_side_eV": 0.572, "before_relaxing": {"symbols": ["I", "Bi", "Te"], "cell": [[4.3043, 0.0, 0.0], [-2.15215, 3.727633, 0.0], [0.0, 0.0, 17.378938]], "positions": [[0.0, 2.485089, 7.0], [0.0, 0.0, 8.698362], [2.15215, 1.242544, 10.378938]]}, "relaxed": {"symbols": ["I", "Bi", "Te"], "cell": [[4.355657, 0.0, 0.0], [-2.177829, 3.77211, 0.0], [0.0, 0.0, 17.788384]], "positions": [[-0.0, 2.51474, 7.0], [-0.0, 0.0, 9.077752], [2.177829, 1.25737, 10.788384]]}}, "second": {"name": "HfS2", "formula": "HfS2", "structure_type": "octahedra, like CdI₂", "edges_against_the_facing_vacuum_eV": {"r2SCAN": {"valence": -6.692, "conduction": -5.065}, "HSE06": {"valence": -6.999, "conduction": -4.911}, "HSE06_with_spin_orbit_shift": {"valence": -6.925, "conduction": -4.918}}, "edges_in_this_cell's_zone": ["Γ", "M"], "gap_eV": 2.007, "least_direct_gap_eV": 2.883, "vacuum_rise_from_far_to_facing_side_eV": 0.0, "before_relaxing": {"symbols": ["S", "Hf", "S"], "cell": [[3.6465, 0.0, 0.0], [-1.82325, 3.157962, 0.0], [0.0, 0.0, 16.877623]], "positions": [[-0.0, 2.105308, 7.0], [0.0, 0.0, 8.438812], [1.82325, 1.052654, 9.877623]]}, "relaxed": {"symbols": ["S", "Hf", "S"], "cell": [[3.628752, 0.0, 0.0], [-1.814376, 3.142591, 0.0], [0.0, 0.0, 16.875097]], "positions": [[-0.0, 2.095061, 7.0], [-0.0, 0.0, 8.437548], [1.814376, 1.04753, 9.875097]]}}, "alignment": "type I, with both carriers lowest in BiTeI", "barriers_from_first_into_second_eV": {"electron": 0.457, "hole": 0.577}, "stack": {"principal_strains": [[-0.0188, -0.0188], [0.0199, 0.0199]], "spacing_A": 3.507, "rigid_binding_meV_per_A2": 11.62, "rise_of_second_sheet_by_the_dipole_eV": 0.052, "before_relaxing": {"symbols": ["I", "Bi", "Te", "I", "Bi", "Te", "I", "Bi", "Te", "S", "Hf", "S", "S", "Hf", "S", "S", "Hf", "S", "S", "Hf", "S"], "cell": [[7.402249, 0.0, 0.0], [3.701125, 6.410537, 0.0], [0.0, 0.0, 24.200481]], "positions": [[6.168541, 2.136846, 10.788384], [7.40225, 4.273691, 8.710632], [4.934833, 4.273692, 7.0], [2.467416, 0.0, 10.788384], [3.701125, 2.136846, 8.710632], [1.233708, 2.136846, 7.0], [2.467416, 4.273691, 10.788384], [0.0, 0.0, 8.710632], [4.934832, 0.0, 7.0], [4.011125, 2.306845, 17.200481], [2.160563, 3.375268, 15.762933], [2.160562, 1.238423, 14.325384], [7.71225, 2.306845, 17.200481], [5.861687, 3.375268, 15.762933], [5.861687, 1.238423, 14.325384], [5.861688, 5.512114, 17.200481], [0.31, 0.17, 15.762933], [4.011125, 4.443691, 14.325384], [9.562812, 5.512114, 17.200481], [4.011125, 0.17, 15.762933], [7.712249, 4.443691, 14.325384]]}, "relaxed": {"symbols": ["I", "Bi", "Te", "I", "Bi", "Te", "I", "Bi", "Te", "S", "Hf", "S", "S", "Hf", "S", "S", "Hf", "S", "S", "Hf", "S"], "cell": [[7.402249, 0.0, 0.0], [3.701125, 6.410537, 0.0], [0.0, 0.0, 24.177535]], "positions": [[6.174157, 2.147655, 10.855692], [7.40321, 4.274139, 8.751925], [4.934037, 4.274014, 7.000211], [2.470736, -0.009551, 10.862956], [3.702159, 2.137887, 8.745959], [8.637947, 2.135274, 7.0], [9.864549, 4.274097, 10.866307], [0.001665, -6.3e-05, 8.746034], [4.937298, 0.002709, 7.000025], [4.009824, 2.307903, 17.174825], [2.159547, 3.376463, 15.771438], [2.157226, 1.24282, 14.370361], [7.711897, 2.308342, 17.175613], [5.86184, 3.376538, 15.771665], [5.859105, 1.230517, 14.377296], [5.861198, 5.511518, 17.177535], [0.310304, 0.168857, 15.771448], [4.014719, 4.443545, 14.365185], [9.561457, 5.510754, 17.17675], [4.009671, 0.168089, 15.771947], [7.708945, 4.442788, 14.359922]]}}, "notes_on_the_results": {"warnings": ["One barrier is too near zero for this method to settle the type of alignment."]}, "run_times": ["HSE06 bands of a free sheet in our DFT code, on 12×12 k-points (3 atoms): 35 s on 16 vCPUs (Intel Xeon).", "HSE06 bands of a free sheet with spin–orbit coupling in our DFT code, on 12×12 k-points (3 atoms): 598 s on 16 vCPUs (Intel Xeon).", "r²SCAN bands of a free sheet with spin–orbit coupling in our DFT code, on 24×24 k-points (3 atoms): 79 s on 16 vCPUs (Intel Xeon).", "single point in r²SCAN+rVV10, in our DFT code, 3 runs (9 to 21 atoms): 11 to 29 s each on 8 vCPUs (AMD EPYC, Intel Xeon)."]}